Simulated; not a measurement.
{"formula": "YPd2In2", "space_group": "P2_1/m", "property": "orbital make-up of the electronic states", "method": {"name": "r²SCAN, with Löwdin's projections of the states", "program": "our DFT code", "known_error": "In our tests on 61 crystals, our DFT code and VASP agreed within 0.05 eV on a centre and 1 point on a share nine times in ten, but another choice of orbitals often changes a share by 10 to 60% of itself, and typically moves a centre by 0.1 eV, or by 0.3 for an early metal's d and 0.7 for a metal's p."}, "notes": ["Our DFT code projects the states on free atoms' orbitals, made orthogonal by Löwdin's method, and our own script averages over energy, so counts and shares are approximate.", "A shell's centre is the mean energy of the middle 80% of its filled states, over all its element's atoms, and its marks are the means around their 10% and 90% points. Its count includes its share of the bonds, so a formally empty shell has one too.", "Energies are from the Fermi level, and states are counted down to −12 eV, or −17 for Y 4d, In 5s and In 5p. A shell may have gaps between its marks, so its centre is a mean and needn't be a level. Weight in a distant band can pull a mark far out, and the centre too.", "Densities of states are of both spins, and are converged to about 5%, except beside narrow peaks and in dips. Those at the Fermi level are averaged over about 0.1 eV, so beside a steep edge they take in its tail.", "The rest of the states lies in shells that aren't named, such as most elements' outer s, or in no orbital, as between the atoms. Most metals' empty p shells aren't projected on, so their neighbours' counts and shares take in part of that weight.", "The d shell of Y is wide enough to take in part of the neighbours' states, so its weight in the filled states and at the Fermi level can be too high.", "These states are calculated without spin–orbit coupling, which would split In 5p."], "structure": {"cell": {"a": 5.274, "b": 4.694, "c": 8.955, "beta": 106.18}, "sites": [["Y", "2e", 0.2072, 0.25, 0.2622], ["Pd", "2e", 0.0992, 0.25, 0.9032], ["Pd", "2e", 0.6777, 0.25, 0.5374], ["In", "2e", 0.2195, 0.25, 0.6255], ["In", "2e", 0.6362, 0.25, 0.9647]], "relaxed_in": "r²SCAN", "starting_structure": "a calculated one from the Alexandria database"}, "values": {"filled_shells": {"Y 4d": {"electrons_per_atom": 1.9, "centre_eV": -2.53, "lower_mark_eV": -5.7, "upper_mark_eV": -0.3}, "Pd 4d": {"electrons_per_atom": 9.3, "centre_eV": -3.22, "lower_mark_eV": -4.3, "upper_mark_eV": -2.1}, "In 5s": {"electrons_per_atom": 1.1, "centre_eV": -5.9, "lower_mark_eV": -8.1, "upper_mark_eV": -1.6}, "In 5p": {"electrons_per_atom": 2.2, "centre_eV": -2.78, "lower_mark_eV": -6.2, "upper_mark_eV": -0.4}}, "states_at_the_fermi_level_per_eV_per_atom": 0.35, "mean_states_per_eV_per_atom_in_ranges_from_the_fermi_level": {"−1.5 to 0 eV": 0.48, "−0.3 to 0 eV": 0.44, "0 to 0.3 eV": 0.31, "0 to 1.5 eV": 0.34}, "shares_at_the_fermi_level_percent": {"In 5p": 44, "Y 4d": 27, "Pd 4d": 18, "In 5s": 4, "the rest": 8}, "states_at_the_fermi_level_per_eV_per_atom_of_its_element": {"Y 4d": 0.48, "Pd 4d": 0.16, "In 5s": 0.036, "In 5p": 0.38}}, "ground_state": {"method": "r²SCAN", "program": "our DFT code", "energy_above_hull_meV_per_atom": 34, "magnetic_order": "none"}, "notes_on_the_results": {"notes": ["Within 1.5 eV of the Fermi level the density of states, per eV and atom and averaged over about 0.1 eV, is highest (0.58) at −0.40 eV. Within 1.5 eV of the Fermi level it is lowest (0.27) at +0.35 eV."]}, "run_times": {"this_property": ["Our DFT code, r²SCAN single point with density of states (10 atoms, 224 k-points, 1,456-point k-mesh for the density of states): 43 s on 16 vCPUs (AMD EPYC)."]}}